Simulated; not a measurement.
{"formula": "Ti6ZnIn5", "space_group": "Cmmm", "property": "relaxed structure and formation energy", "method": {"name": "r²SCAN", "program": "dft", "known_error": "On alloys and other crystals with few anions or none in our tests, it missed measured formation enthalpies by 0.05 eV per atom and volumes by 1.5% on average. Its competing phases and elements may have used any of our builds. Put on one zero, their energies agreed within 0.13 meV per atom in nine of ten, but about one magnetic run in fifty ended in another state."}, "notes": ["A learned potential took the relaxation's first steps, and DFT finished it. No distortion of lower symmetry was looked for, except any that an order of spins or orbitals brings, so the crystal may be unstable against one.", "The hull is built from a list of measured and predicted phases of these elements, in the same method. Most of those were relaxed by a learned potential and then loosely by DFT, which in a few left the potential's cell as it was.", "In our tests the cohesive energies of 22 transition metals missed by 0.4 eV per atom on average, and a compound carries its elements' errors in proportion.", "The states at the Fermi level are averaged over about 0.1 eV.", "A label such as Ti1 counts that element's sites, in the structure's order.", "The formation energy is relative to ω-Ti (lower in r²SCAN than its usual form), hcp Zn and tetragonal In.", "Our list of phases has no other structure of this formula, so none was compared.", "r²SCAN can give a metal moments that are too large, or that the real one lacks, and can choose the wrong order."], "caution": "Some of these results are doubtful; see the notes after them.", "values": {"formation_energy_eV_per_atom": -0.263, "energy_above_hull_meV_per_atom": 6, "cohesive_energy_eV_per_atom": 3.73, "band_gap_eV": 0.0, "states_at_fermi_level_per_eV_per_atom": 0.34, "unenhanced_sommerfeld_coefficient_mJ_per_K2_per_mol_of_atoms": 0.8, "density_g_per_cm3": 6.89, "volume_Å3_per_atom": 18.61, "magnetic_order": "ferrimagnetic", "kind_of_order_is_decided_in_this_method": false, "net_moment_μB_per_formula_unit": 1.42, "dimensions_of_bonding": 3, "is_polar": false, "nearest_neighbours_Å": {"Ti–In": 2.9, "Zn–In": 2.9, "Ti–Ti": 2.93, "In–In": 2.94}, "neighbours": {"Ti1": "6 In (2 at 2.90 and 4 at 3.03 Å), 4 Ti at 2.93 Å and 2 Zn at 2.95 Å [cuboctahedron]", "Ti2": "4 Ti (2 at 2.93 and 2 at 2.99 Å), 1 Zn at 2.93 Å and 7 In at 2.95 to 3.04 Å [cuboctahedron]", "Zn": "4 In at 2.90 Å and 8 Ti (4 at 2.93 and 4 at 2.95 Å) [cuboctahedron]", "In1": "4 In at 2.95 Å and 8 Ti (4 at 3.01 and 4 at 3.03 Å) [cuboctahedron]", "In2": "2 Zn at 2.90 Å, 8 Ti (2 at 2.90, 4 at 2.95 and 2 at 3.02 Å) and 2 In at 3.05 Å [cuboctahedron]", "In3": "4 In (2 at 2.94 and 2 at 2.95 Å) and 8 Ti (6 at 3.03 and 2 at 3.04 Å) [cuboctahedron]"}, "lowest_mixture_of_other_formulas": [{"formula": "TiIn", "space_group": "P4/mmm", "share_of_atoms": 0.667, "formation_energy_eV_per_atom": -0.263, "structure_is_from": "the Materials Project"}, {"formula": "Ti2ZnIn", "space_group": "P4/mmm", "share_of_atoms": 0.333, "formation_energy_eV_per_atom": -0.283, "structure_is_from": "Alexandria"}], "energy_above_that_mixture_meV_per_atom": 6}, "structure": {"cell": {"a": 4.167, "b": 12.512, "c": 8.569}, "sites": [["Ti", "4k", 0, 0, 0.2435], ["Ti", "8n", 0, 0.3357, 0.244], ["Zn", "2b", 0.5, 0, 0], ["In", "2c", 0.5, 0, 0.5], ["In", "4i", 0, 0.1612, 0], ["In", "4j", 0, 0.167, 0.5]], "relaxed_in": "r²SCAN", "before_relaxation": {"source": "a calculated one from the Alexandria database", "space_group": "Cmmm", "cell": {"a": 4.187, "b": 12.532, "c": 8.503}, "sites": [["Ti", "4k", 0, 0, 0.2423], ["Ti", "8n", 0, 0.3353, 0.2426], ["Zn", "2b", 0.5, 0, 0], ["In", "2c", 0.5, 0, 0.5], ["In", "4i", 0, 0.1615, 0], ["In", "4j", 0, 0.1669, 0.5]]}}, "notes_on_the_results": {"notes": ["The relaxed crystal is itself among the listed phases, one from Alexandria.", "The magnetic order is undecided, since the lowest states are too close to rank with confidence.", "In its magnetic order, a distortion shifts atoms by up to 0.01 Å, which is averaged out in the structure that is given."]}, "run_times": {"relaxation_and_ground_state": ["The learned potential PET-MAD, first guess at the structure, which DFT may not use (12 atoms): 17 s on 4 vCPUs (AMD EPYC).", "r²SCAN single point, 2 runs (12 atoms): 11 s (48 k-points, spin-polarised) and 16 s (240 k-points, light settings) on 4 vCPUs (AMD EPYC).", "r²SCAN single point, 41 runs (spin-polarised): from 10 s (12 atoms, 240 k-points, light settings) to 54 s (24 atoms, 200 k-points) on 16 vCPUs (AMD EPYC), summing to 15 min.", "r²SCAN relaxation (12 atoms, 162 k-points, spin-polarised, 5 steps): 97 s on 16 vCPUs (AMD EPYC).", "r²SCAN relaxation, 5 runs (spin-polarised): from 20 s (12 atoms, 162 k-points, 6 steps) to 46 s (24 atoms, 108 k-points, 5 steps) on 16 vCPUs (AMD EPYC), summing to 3.0 min.", "r²SCAN single point, 5 runs (12 atoms, spin-polarised): from 27 s (240 k-points, light settings) to 3.6 min (320 k-points, light settings) on 16 vCPUs (AMD EPYC), summing to 6.4 min.", "r²SCAN single point with band energies (12 atoms, 400 k-points, bands at 277 k-points, spin-polarised): 87 s on 16 vCPUs (AMD EPYC).", "Together these used 7.5 vCPU-hours."]}}